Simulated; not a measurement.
{"formula": "Ra", "space_group": "Im-3m", "property": "plasma frequency and Fermi velocity", "method": {"name": "r²SCAN", "program": "The DFT code and BoltzTraP2 26.3.1", "known_error": "In our tests on 28 metals, its plasma frequencies missed the measured ones by 13% in the median and were mostly too high, most of all in the magnets Fe and FeSn, at 1.7 and 2.6 times the measured."}, "notes": ["BoltzTraP2 interpolated the bands from 256 irreducible k-points. The sums over the Fermi surface are at 300 K, without spin–orbit coupling. The plasma frequency is Drude's, unscreened. All electrons are taken to have one mean free path λ, which isn't calculated. Correlations that make electrons heavier are left out."], "caution": "The crystal's structure or ground state is in some doubt; see the notes after the results.", "values": {"plasma_frequency_eV": 2.83, "resistivity_times_mean_free_path_1e-16_ohm_m2": 30.1}, "structure": {"cell": {"a": 5.257}, "sites": [["Ra", "2a", 0, 0, 0]], "relaxed_in": "r²SCAN", "starting_structure": "a measured one from the Crystallography Open Database"}, "ground_state": {"method": "r²SCAN", "program": "dft", "energy_above_hull_meV_per_atom": 0, "magnetic_order": "none"}, "notes_on_the_results": {"notes": ["On their own k-mesh, these sums have 0.99 states per eV and atom at the Fermi level.", "The remaining notes are on the crystal's structure and ground state.", "Its volume ends 7% larger than in the measured structure from which it began, which is beyond the usual error.", "Only estimates put some other structures of this formula higher, so one may still be lower. They rest on stored DFT results in the DFT code's r²SCAN."]}, "run_times": {"this_property": ["r²SCAN single point with band energies, 5 runs (1 atom, 9×9×9 k-mesh): from 3 s (bands at 47 k-points) to 6 s (bands at 320 k-points) on 4 vCPUs (AMD EPYC), summing to 24 s.", "BoltzTraP2, band interpolation and Boltzmann transport, 3 runs (1 atom, 2 bands): from 4 s (47 irreducible k-points) to 5 s (120 irreducible k-points) on 4 vCPUs, summing to 13 s.", "Together these used 2.5 vCPU-minutes."]}}